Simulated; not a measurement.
{"reaction": "Ga(OMe)3 + HF → GaF(OMe)2 + MeOH", "what": "Exchange of OMe in trimethoxogallium with HF, in the gas", "ligands": {"OMe": "methoxo"}, "about": "Each species is calculated as one uncharged molecule in vacuum, in its lowest form found, whatever its form in a real solid, liquid or vapour. Molecules are chosen to fill series, and some have never been made.", "series": ["Exchange of OMe in M(OMe)3 with HF, in the gas", "Exchange of X in GaX3 with HF, in the gas", "Exchange of OMe in Ga(OMe)3 with a co-reactant, in the gas"], "method": {"program": "The DFT code, in Gaussian basis sets, with all electrons and scalar relativity (X2C).", "structures": "Shapes, conformers and spins were searched with the learned potential OrbMol-v2. The lowest few of each spin were then relaxed in PBE0-D3(BJ), which also gave the harmonic vibrations. That used x2c-TZVPPall on C and H, and the energies' basis on other atoms.", "energies": "Single points on those structures, each with a search for lower electronic states, in x2c-TZVPPall (quadruple zeta from K on) with added diffuse functions, and with no counterpoise correction. Open shells are unrestricted, and so is a singlet where that lowers it. Each species has the spin that is lowest in ωB97M-V, which is the main method. ωB97M(2) is a double hybrid.", "CCSD(T)": "On restricted Hartree–Fock orbitals, in x2c-TZVPPall, plus MP2's change on going to x2c-QZVPPall with added diffuse functions. Hf to Hg instead have cc-pwCVTZ-PP and cc-pwCVQZ-PP, with core potentials. The valence is correlated, with any shells just under it, and the rest is frozen. It isn't extrapolated to a complete basis.", "thermal_terms": "An ideal gas at 1 bar, of rigid rotors with PBE0-D3(BJ)'s unscaled harmonic vibrations. The entropy of modes under about 100 cm⁻¹ is damped by Grimme's formula. Only one conformer counts, so entropies and free energies of floppy molecules are rough. All the methods share these terms, and the spin–orbit shift.", "charges_and_bond_orders": "Intrinsic charges and spin populations come from the DFT code's own form of intrinsic atomic orbitals, and bond orders are Wiberg–Mayer indices in similar orbitals.", "spin_orbit_coupling": "Only degenerate radicals' first-order lowering is counted, from their PBE0 orbitals, or for a free atom from the DFT code's built-in PBE atom."}, "check_against_measurements": "This reaction counts as unchecked, as the check had too few cases like it. On 30 measured exchange enthalpies (nearly all the mean, per ligand, of replacing all of a centre's halides, methyls or hydrides with HF or water), ωB97M-V is off by a mean of 5 kJ/mol (11%), and passes the marks that were set beforehand.", "check_of_the_search": "Of 139 random reactions that were searched again, with 2.5 times the effort and other random starts, 0 of 263 species and 2 of 32 saddles came out over 4 kJ/mol lower. The largest fall in a barrier was 41 kJ/mol (13%). The reaction enthalpies moved by a mean of 0.1 kJ/mol (0.04%). That leaves out 1 whose repeat hadn't ended.", "products_less_reactants": {"enthalpy_at_298_K_kJ_per_mol": {"ωB97M-V": -28.4, "PBE0-D3(BJ)": -27.8, "r²SCAN-D4": -30.2, "ωB97M(2)": -26.2, "CCSD(T)": -21.2}, "agreement": "The 5 values agree on its sign. They span 9 kJ/mol, or 32% of ωB97M-V's.", "its_parts_kJ_per_mol": {"ωB97M-V electronic energy": -31.5, "spin–orbit shift": 0.0, "PBE0-D3(BJ) zero-point energy": 6.8, "heating to 298 K": -3.8}, "PBE0-D3(BJ)_entropy_at_298_K_J_per_mol_K": 17, "ωB97M-V_Gibbs_energy_at_1_bar_kJ_per_mol": {"298 K": -33, "500 K": -38, "700 K": -43}, "D3(BJ)_dispersion's_part_of_PBE0's_value_kJ_per_mol": 4.0}, "barrier": {"path": "One step, in the reactant's spin, in which one molecule of the co-reactant binds to the centre, and passes a hydrogen to the leaving ligand's donor atom. No other mechanism was searched, and one may be faster. Any complex of the two reactants isn't calculated here. Where a Lewis acid meets a base such as NH3 or H2O, the barrier from their complex can be higher by 100 kJ/mol or more.", "no_result": "The search ended on a saddle point, at -23 kJ/mol from the separate reactants in ωB97M-V's enthalpy, but there the moving hydrogen is 3.1 Å from the O that it leaves or joins, with almost no bond to it. So that is the top of a whole molecule's turning or parting, and isn't taken as this step's barrier. The transfer itself may have no saddle, or one that was missed."}, "species": [{"species": "Ga(OMe)3", "name": "trimethoxogallium", "formula": "C3H9GaO3", "spin": "singlet", "starts_relaxed": {"by the learned potential": 32, "by DFT, until clearly higher": 1}, "in_PBE0-D3(BJ)": {"bonds_to_the_centre": [{"ligand": "OMe", "count": 3, "distances_Å": {"Ga–O": 1.76}, "bond_order": 0.84, "relaxed_force_constant_N_per_m": 395, "ligand's_intrinsic_charge_e": -0.42}], "angles_degrees": {"O–Ga–O": [120]}, "centre's_charge_e": {"intrinsic": 1.27, "Bader": 1.88}, "dipole_moment_D": 0.0, "highest_filled_level_eV": -7.85, "orbital_gap_eV": 6.95, "zero_point_energy_kJ_per_mol": 328.5, "entropy_at_298_K_J_per_mol_K": 441, "strongest_harmonic_infrared_bands_[cm⁻¹,km/mol]": [[665, 191], [1113, 666], [1209, 51], [3013, 252], [3086, 185]], "atoms_Å": "Ga 0.000 0.000 0.000; C 0.867 -0.958 -2.456; O 0.198 0.064 -1.748; H 0.190 -1.392 -3.197; H 1.725 -0.533 -2.985; H 1.229 -1.764 -1.810; C -1.374 2.407 0.144; O -0.844 1.298 0.838; H -1.217 2.353 -0.938; H -0.907 3.326 0.512; H -2.450 2.473 0.330; C 0.507 -1.449 2.313; O 0.644 -1.363 0.910; H 1.498 -1.490 2.774; H -0.028 -2.367 2.570; H -0.036 -0.603 2.745"}}, {"species": "HF", "name": "hydrogen fluoride", "formula": "HF", "smiles": "F", "spin": "singlet"}, {"species": "GaF(OMe)2", "name": "fluorodimethoxogallium", "formula": "C2H6FGaO2", "spin": "singlet", "starts_relaxed": {"by the learned potential": 32, "by DFT, until clearly higher": 2}, "in_PBE0-D3(BJ)": {"bonds_to_the_centre": [{"ligand": "F", "count": 1, "distances_Å": {"Ga–F": 1.748}, "bond_order": 0.67, "relaxed_force_constant_N_per_m": 393, "ligand's_intrinsic_charge_e": -0.57}, {"ligand": "OMe", "count": 2, "distances_Å": {"Ga–O": 1.747}, "bond_order": 0.89, "relaxed_force_constant_N_per_m": 421, "ligand's_intrinsic_charge_e": -0.4}], "angles_degrees": {"F–Ga–O": [118], "O–Ga–O": [123]}, "centre's_charge_e": {"intrinsic": 1.37, "Bader": 1.94}, "dipole_moment_D": 0.2, "highest_filled_level_eV": -8.16, "orbital_gap_eV": 6.83, "zero_point_energy_kJ_per_mol": 225.0, "entropy_at_298_K_J_per_mol_K": 393, "strongest_harmonic_infrared_bands_[cm⁻¹,km/mol]": [[682, 112], [691, 60], [1104, 431], [3022, 146], [3097, 103]], "atoms_Å": "Ga 0.000 0.000 0.000; F -0.844 1.410 -0.598; C -2.168 -0.807 1.518; O -0.840 -1.066 1.100; H -2.586 0.105 1.084; H -2.804 -1.649 1.233; H -2.189 -0.712 2.607; C 2.294 0.612 -1.421; O 1.641 -0.274 -0.532; H 3.193 1.006 -0.940; H 1.668 1.456 -1.725; H 2.593 0.064 -2.318"}}, {"species": "MeOH", "name": "methanol", "formula": "CH4O", "smiles": "CO", "spin": "singlet"}], "run_times": ["search over shapes, conformers and spins, with the learned potential OrbMol-v2, 4 runs (2 to 16 atoms): 10 to 97 s each on 4 vCPUs (AMD EPYC).", "PBE0-D3(BJ) relaxations and vibrations, in the DFT code (16 atoms): 135 s on 8 vCPUs (AMD EPYC).", "single points in four functionals, with PBE0's charges and bond orders, in the DFT code, 2 runs (16 to 18 atoms): 100 to 159 s each on 8 vCPUs (AMD EPYC, Intel Xeon).", "PBE0-D3(BJ) relaxations and vibrations, in the DFT code, 3 runs (2 to 12 atoms): 4 to 236 s each on 4 vCPUs (AMD EPYC).", "single points in four functionals, with PBE0's charges and bond orders, in the DFT code, 3 runs (2 to 12 atoms): 9 to 94 s each on 4 vCPUs (AMD EPYC).", "CCSD(T) in a triple-zeta basis, and MP2 in a quadruple-zeta one, in the DFT code, 3 runs (12 to 18 atoms): 68 to 483 s each on 16 vCPUs (AMD EPYC, Intel Xeon).", "CCSD(T) in a triple-zeta basis, and MP2 in a quadruple-zeta one, in the DFT code, 2 runs (2 to 6 atoms): 3 to 5 s each on 4 vCPUs (AMD EPYC).", "search for the saddle point, with the learned potential OrbMol-v2, 2 runs (18 atoms): 504 to 960 s each on 4 vCPUs (AMD EPYC).", "PBE0-D3(BJ) saddle search and vibrations, in the DFT code (18 atoms): 94 s on 8 vCPUs (AMD EPYC)."]}